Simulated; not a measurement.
{"formula": "ZrGeAs", "space_group": "Pnma", "property": "Bader charges", "method": {"name": "r²SCAN, with Bader's analysis of the density", "program": "our DFT code", "known_error": "In our tests on over 100 crystals, our DFT code's and VASP's mean charges of an element differed by 0.01 e in the median, and by about 0.3 e at most, in perchlorates, where our DFT code's match a calculation with all the electrons."}, "notes": ["A Bader charge is not an oxidation state: in a salt it's usually smaller, and in an alloy it also counts how the atoms share the space.", "Our own script averages the atoms' charges, and gives any maximum of the density on a bond between two like atoms of a non-metal or metalloid to those atoms.", "Electrons between the atoms, as in an electride, count as an atom's unless the density has a maximum there."], "caution": "The crystal's structure or ground state is in some doubt; see the notes after the results.", "structure": {"cell": {"a": 6.654, "b": 3.647, "c": 9.394}, "sites": [["Zr", "4c", 0.2225, 0.25, 0.1608], ["Ge", "4c", 0.1216, 0.25, 0.4563], ["As", "4c", 0.1076, 0.25, 0.851]], "relaxed_in": "r²SCAN", "starting_structure": "a calculated one from the Materials Project"}, "values": {"mean_charges_e": {"Zr": 1.62, "Ge": -0.52, "As": -1.1}, "mean_basin_volumes_Å3": {"Zr": 14.2, "Ge": 19.2, "As": 23.7}}, "ground_state": {"method": "r²SCAN", "program": "our DFT code", "energy_above_hull_meV_per_atom": 116, "magnetic_order": "none"}, "notes_on_the_results": {"notes": ["The remaining notes are on the crystal's structure and ground state.", "Another structure of this formula, one built by analogy with a form of ZrGeSb, in space group P4/nmm, lies 42 meV per atom below the crystal."]}, "run_times": {"this_property": ["Our DFT code, r²SCAN single point with Bader charges (12 atoms, 396 k-points): 17 s on 16 vCPUs (Intel Xeon)."]}}